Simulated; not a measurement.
{"formula": "Ba2Ti5O9", "space_group": "Pmm2", "property": "band gap and magnetic moments under pressure", "method": {"name": "r²SCAN+U (U = 1.4 eV on Ti), from cells of slightly less and more volume with the shape and atoms relaxed, at 0 K", "program": "dft", "known_error": "In our tests of r²SCAN on nine mostly stiff crystals without moments, the gap's dE/d ln V was on average 1.0 eV from the measured one and its dE/dP 7 meV per GPa, though a soft crystal's error per GPa can be many times that, and those tests say nothing of a magnet's slopes."}, "notes": ["The remaining notes are on the crystal's structure and ground state.", "r²SCAN+U can choose the wrong magnetic order, or give one to a crystal that really has none.", "A U can give moments to a compound with one d electron that really has none, as it does the metal SrVO₃, and VO₂, whose ions really pair.", "With a U, an order of the d orbitals can distort a crystal far more than it really does."], "caution": "Some of these results are doubtful; see the notes after them.", "structure": {"cell": {"a": 4.041, "b": 12.231, "c": 4.023}, "sites": [["Ba", "2g", 0, 0.3349, 0], ["Ti", "1a", 0, 0, 0.4984], ["Ti", "1c", 0.5, 0, 0.9988], ["Ti", "1d", 0.5, 0.5, 0.4855], ["Ti", "2h", 0.5, 0.1779, 0.4997], ["O", "1a", 0, 0, 0.9997], ["O", "1b", 0, 0.5, 0.511], ["O", "1d", 0.5, 0.5, 0.0204], ["O", "2g", 0, 0.1681, 0.5046], ["O", "2h", 0.5, 0.1683, 0.0076], ["O", "2h", 0.5, 0.3379, 0.5106]], "relaxed_in": "r²SCAN+U (U = 1.4 eV on Ti)", "starting_structure": "a calculated one, made by putting other elements into a structure from the Materials Project or the Crystallography Open Database and relaxing it with the learned potential PET-OMat"}, "values": {"gap_slope_with_pressure_meV_per_GPa": -3.1, "gap_slope_with_log_volume_eV": 0.52, "least_direct_gap_slope_with_log_volume_eV": 1.92, "log_moment_slope_with_log_volume": 1.93, "hydrostatic_bulk_modulus_GPa": 165}, "ground_state": {"method": "r²SCAN+U", "program": "dft", "energy_above_hull_meV_per_atom": 40, "band_gap_eV": 0.17, "magnetic_order": "antiferromagnetic"}, "notes_on_the_results": {"notes": ["With 1% less and more volume (steps of 0.01 in ln V), and the shape and atoms relaxed, in the same magnetic order, the pressure changes by +1.69 and −1.60 GPa, which is a bulk modulus of 165 GPa. Each 1% of volume changes a by 0.29%, b by 0.32% and c by 0.39%.", "The r²SCAN+U gap changes by −4 meV when squeezed and by +6 meV when stretched, so dE/d ln V is 0.52 eV and dE/dP is −3.1 meV per GPa.", "The least direct gap changes by −18 meV when squeezed and by +20 meV when stretched, so its dE/d ln V is 1.92 eV and its dE/dP is −11.6 meV per GPa.", "The integral of the spin density's size, which is 0.19 μB per atom, changes by −1.96% when squeezed and by +1.91% when stretched, so d ln m/d ln V is 1.93.", "Its elastic constants didn't settle whether the structure is mechanically stable, and these results are for it with its symmetry kept.", "A slope of under 1 eV in the volume is within the method's error, so even its sign is unsure.", "The remaining notes are on the crystal's structure and ground state.", "The crystal's relaxation began in space group P4/mmm with 16 atoms in the primitive cell, and didn't keep that symmetry.", "The lowest calculated mixture of competing phases rests on the fitted energy of Ti, with which that metal's compounds are usually off by 0.1 eV for each of its atoms, and seldom by over 0.3. Alloys and other metal-rich compounds of Ti are left out in r²SCAN+U, and one of them might lower the mixture.", "Against the structure on which the magnetic orders were first compared, the lowest one's relaxation shifts atoms by up to 0.07 Å."]}, "run_times": {"this_property": ["r²SCAN+U relaxation in a fixed cell, 6 runs (32 atoms, 135 k-points, spin-polarised): from 44 s (1 step) to 2.2 min (5 steps) on 16 vCPUs (AMD EPYC), summing to 9.5 min.", "r²SCAN+U single point with band energies, 3 runs (32 atoms, 135 k-points, bands at 98 k-points, spin-polarised): 1.8 to 1.9 min each on 16 vCPUs (AMD EPYC), summing to 5.4 min.", "Together these used 4.0 vCPU-hours."]}}